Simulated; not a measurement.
{"formula": "ZnVO3F", "space_group": "P2_1/m", "property": "phonon spectrum", "method": {"name": "harmonic phonons by finite displacements in r²SCAN", "program": "The DFT code for the forces and phonopy 4.13 for the dynamical matrices, with our own scripts for the force constants, their interpolation and the sums", "known_error": "In our tests of r²SCAN on insulators without moments, the highest optical frequency at Γ, without any longitudinal shift, was typically 1.3% from the measured one (91 crystals) and the entropy at 298 K 1.2% (62), with nine in ten within about 6 and 4%, but one soft polar mode was 30% too low. Those tests had phonopy's usual interpolation, and not this one, which hasn't been tested against measurement. It's least sure for the softest sound waves, which it can make too stiff or too soft, and so for the displacements, above all in layers, chains or molecules."}, "notes": ["The force constants are from frozen waves at 8 distinct wavevectors, on a superlattice that is at least 6 Å across.", "The LO–TO splitting is from Born charges and ε∞ found by perturbation theory with r²SCAN.", "The optical frequencies at Γ are without the shift of the longitudinal modes.", "On a superlattice under 10 Å across the displacements may be off by 5% or more, since it has few of the long waves on which they rest.", "The sums over the modes are given whether or not the crystal survives to each temperature, and leave out anharmonicity and thermal expansion.", "An instability between the calculated wavevectors could be missed, as could a weak one to a uniform strain.", "The Debye temperature is that of a Debye spectrum with the same mean frequency, and can lie far from the usual one, which rests on the sound waves.", "Wavevectors q are in the reciprocal axes of the conventional cell.", "The remaining notes are on the crystal's structure and ground state.", "In our tests on thirteen oxides of pentavalent V, the gap in r²SCAN was from 13% narrower than the measured one to 30% wider, and more often wider."], "values": {"has_imaginary_modes": false, "highest_frequency_cm-1": 1061, "optical_frequencies_at_gamma_cm-1": [93, 98, 106, 123, 130, 166, 175, 179, 189, 235, 249, 251, 268, 278, 295, 299, 308, 320, 330, 338, 356, 391, 398, 440, 463, 481, 522, 542, 671, 673, 763, 976, 1004], "highest_longitudinal_frequency_at_gamma_cm-1": 1061, "frequencies_at_zone_boundary_cm-1": {"q = (1/2, 1/2, 1/2)": [51, 51, 117, 117, 138, 138, 170, 170, 189, 189, 204, 204, 222, 222, 266, 266, 271, 271, 314, 314, 369, 369, 382, 382, 436, 436, 468, 468, 551, 551, 666, 666, 838, 838, 976, 976], "q = (1/2, 0, 0)": [53, 64, 78, 93, 125, 126, 132, 141, 159, 161, 203, 207, 241, 246, 258, 258, 271, 272, 282, 295, 331, 334, 348, 351, 414, 419, 445, 453, 535, 536, 542, 671, 722, 788, 991, 1011], "q = (0, 0, 1/2)": [57, 58, 89, 91, 124, 138, 144, 145, 147, 181, 181, 217, 224, 230, 235, 269, 275, 288, 291, 297, 328, 330, 331, 363, 393, 395, 433, 461, 508, 532, 543, 671, 702, 784, 998, 1059], "q = (1/2, 0, 1/2)": [59, 75, 96, 103, 119, 141, 154, 159, 170, 187, 198, 207, 218, 238, 242, 248, 279, 291, 292, 295, 301, 325, 331, 353, 414, 425, 464, 469, 494, 526, 542, 671, 681, 820, 998, 1016], "q = (1/2, 1/2, 0)": [63, 63, 110, 110, 134, 134, 156, 156, 198, 198, 200, 200, 226, 226, 237, 237, 307, 307, 329, 329, 378, 378, 388, 388, 418, 418, 460, 460, 555, 555, 665, 665, 838, 838, 974, 974], "q = (0, 1/2, 1/2)": [80, 80, 124, 124, 138, 138, 177, 177, 192, 192, 204, 204, 219, 219, 251, 251, 297, 297, 321, 321, 349, 349, 397, 397, 431, 431, 459, 459, 549, 549, 656, 656, 838, 838, 977, 977], "q = (0, 1/2, 0)": [81, 81, 98, 98, 117, 117, 157, 157, 189, 189, 222, 222, 230, 230, 280, 280, 314, 314, 328, 328, 342, 342, 388, 388, 424, 424, 456, 456, 551, 551, 656, 656, 839, 839, 973, 973]}, "dispersion_cm-1": {"(ζ, 0, 0)": {"ζ = 0": [0, 0, 0, 93, 98, 106, 123, 166, 175, 177, 189, 197, 248, 249, 251, 268, 278, 297, 299, 308, 320, 331, 338, 356, 391, 435, 440, 463, 522, 534, 542, 671, 735, 763, 996, 1004], "ζ = 1/4*": [35, 40, 82, 84, 111, 115, 116, 157, 159, 181, 194, 203, 244, 247, 253, 264, 274, 287, 295, 296, 327, 331, 345, 352, 399, 433, 442, 456, 528, 535, 542, 671, 727, 778, 993, 1008], "ζ = 1/2": [53, 64, 78, 93, 125, 126, 132, 141, 159, 161, 203, 207, 241, 246, 258, 258, 271, 272, 282, 295, 331, 334, 348, 351, 414, 419, 445, 453, 535, 536, 542, 671, 722, 788, 991, 1011]}, "(0, ζ, 0)": {"ζ = 0": [0, 0, 0, 93, 98, 110, 123, 130, 166, 175, 179, 189, 235, 251, 261, 268, 295, 299, 302, 308, 330, 338, 356, 382, 391, 398, 440, 463, 481, 522, 671, 673, 763, 873, 976, 1004], "ζ = 1/4*": [74, 82, 86, 104, 106, 121, 160, 168, 178, 183, 184, 213, 241, 241, 272, 276, 299, 307, 318, 325, 341, 345, 376, 390, 397, 432, 434, 455, 476, 508, 633, 717, 784, 876, 969, 1000], "ζ = 1/2": [81, 81, 98, 98, 117, 117, 157, 157, 189, 189, 222, 222, 230, 230, 280, 280, 314, 314, 328, 328, 342, 342, 388, 388, 424, 424, 456, 456, 551, 551, 656, 656, 839, 839, 973, 973]}, "(0, 0, ζ)": {"ζ = 0": [0, 0, 0, 93, 98, 106, 123, 132, 166, 175, 189, 204, 238, 249, 251, 268, 278, 299, 308, 313, 320, 338, 342, 356, 391, 398, 440, 470, 501, 522, 542, 671, 700, 763, 1004, 1061], "ζ = 1/4*": [36, 41, 82, 92, 104, 112, 130, 146, 160, 174, 176, 214, 230, 234, 251, 275, 284, 291, 298, 315, 321, 323, 336, 357, 391, 399, 437, 466, 504, 527, 542, 671, 701, 774, 1001, 1060], "ζ = 1/2": [57, 58, 89, 91, 124, 138, 144, 145, 147, 181, 181, 217, 224, 230, 235, 269, 275, 288, 291, 297, 328, 330, 331, 363, 393, 395, 433, 461, 508, 532, 543, 671, 702, 784, 998, 1059]}}, "density_of_states": {"bin_width_cm-1": 100, "percent_of_modes": [8, 22, 20, 17, 12, 5, 4, 3, 4, 4, 2]}, "mean_frequency_cm-1": 361, "mean_frequency_by_element_cm-1": {"Zn": 157, "V": 380, "O": 446, "F": 288}, "debye_temperature_of_the_mean_frequency_K": 692, "widest_gap_cm-1": 90, "branch_groups": [{"branches": 34, "range_cm-1": [0, 878], "kinetic_energy_percent": {"O": 48, "F": 18, "Zn": 18, "V": 16}}, {"branches": 2, "range_cm-1": [968, 1061], "kinetic_energy_percent": {"O": 80, "V": 20}}], "zero_point_energy_meV_per_atom": 67.1, "vibrational_free_energy_meV_per_atom": {"50 K": 67, "100 K": 65, "200 K": 56, "298 K": 38, "600 K": -51, "1000 K": -224}, "vibrational_entropy_J_per_K_mol_atoms": {"50 K": 1.3, "100 K": 5.1, "200 K": 13.4, "298 K": 20.3, "600 K": 35.2, "1000 K": 47.3}, "isochoric_heat_capacity_J_per_K_mol_atoms": {"50 K": 3.0, "100 K": 8.4, "200 K": 15.6, "298 K": 19.1, "600 K": 23.0, "1000 K": 24.2}, "isochoric_specific_heat_at_298_K_J_per_g_K": 0.625, "mean_on_site_force_constant_N_per_m": {"Zn": 128, "V": 618, "O": 252, "F": 107}, "rms_displacement_along_one_axis_at_298_K_Å": {"Zn": 0.099, "V": 0.067, "O": 0.093, "F": 0.1}, "rms_displacement_along_one_axis_at_0_K_Å": {"Zn": 0.046, "V": 0.037, "O": 0.059, "F": 0.061}, "rms_displacement_by_axis_at_298_K_Å": {"Zn": {"a": 0.118, "b": 0.097, "c": 0.075}, "V": {"a": 0.069, "b": 0.06, "c": 0.07}, "O": {"a": 0.095, "b": 0.097, "c": 0.086}, "F": {"a": 0.084, "b": 0.095, "c": 0.111}}}, "structure": {"cell": {"a": 6.295, "b": 3.408, "c": 6.534, "beta": 111.3}, "sites": [["Zn", "2e", 0.1566, 0.25, 0.2056], ["V", "2e", 0.3214, 0.25, 0.7804], ["O", "2e", 0.0958, 0.25, 0.8798], ["O", "2e", 0.1893, 0.25, 0.5165], ["O", "2e", 0.5835, 0.25, 0.147], ["F", "2e", 0.6437, 0.25, 0.7385]], "relaxed_in": "r²SCAN", "starting_structure": "a calculated one from the Open Quantum Materials Database"}, "ground_state": {"method": "r²SCAN", "program": "dft", "energy_above_hull_meV_per_atom": 16, "magnetic_order": "none"}, "notes_on_the_results": {"notes": ["For the interpolation, each force constant, apart from the dipoles' part, which is summed by Ewald's method, is shared among its pair's periodic images, with weights that fall as the seventh power of their distance, and the shares are then adjusted to meet Born and Huang's conditions of rotational invariance and zero stress. That leaves the modes at the superlattice's own wavevectors as they were calculated.", "The zone's boundary is listed only where a wave doubles the cell. The softest mode there has 77% of its kinetic energy on Zn and 16% on O, and moves the atoms mostly along a. Zn moves furthest.", "The dispersion's lines are in the reciprocal axes of the conventional cell, and run from Γ up to the wave that doubles the primitive cell. A point with * is interpolated, which is least sure for the lowest branches, and can make a real mode imaginary, or an imaginary one real. At ζ = 0 the longitudinal modes have their shift for that direction. On a superlattice under 10 Å across, a low mode with * can be off by half or more, as one was in our test of HfVGe.", "The remaining notes are on the crystal's structure and ground state.", "The crystal's relaxation began in space group P-1 with 12 atoms in the primitive cell, and ended within 0.03 Å of the higher symmetry of space group P2_1/m."]}, "run_times": {"this_property": ["r²SCAN single point, 25 runs (12 atoms, 128 k-points): 11 to 18 s each on 4 vCPUs (AMD EPYC), summing to 6.5 min.", "r²SCAN single point, 72 runs (24 atoms): from 8 s to 18 s (both of those: 64 k-points) on 16 vCPUs, summing to 15 min.", "r²SCAN DFPT permittivity and Born charges with their ground state (12 atoms, 112 k-points, further k-points of its own for the field's response): 33 s on 16 vCPUs (AMD EPYC).", "phonopy, phonon spectrum and thermal properties from given force constants (12 atoms): 9 s on 4 vCPUs (Intel Xeon).", "phonopy, phonon spectrum and thermal properties from given force constants (12 atoms): 34 s on 1 vCPU (Intel Xeon).", "phonopy, phonon density of states from given force constants (12 atoms): 14 s on 1 vCPU (Intel Xeon).", "phonopy, phonon dispersion from given force constants (12 atoms): 1 s on 1 vCPU (Intel Xeon).", "Together these used 4.6 vCPU-hours."]}}